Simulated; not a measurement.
{"formula": "YGa3Al2", "space_group": "C2/c", "property": "plasma frequency and Fermi velocity", "method": {"name": "r²SCAN", "program": "The DFT code and BoltzTraP2 26.3.1", "known_error": "In our tests on 28 metals, its plasma frequencies missed the measured ones by 13% in the median and were mostly too high, most of all in the magnets Fe and FeSn, at 1.7 and 2.6 times the measured."}, "notes": ["BoltzTraP2 interpolated the bands from 1893 irreducible k-points. The sums over the Fermi surface are at 300 K, without spin–orbit coupling. The plasma frequency is Drude's, unscreened. All electrons are taken to have one mean free path λ, which isn't calculated. Correlations that make electrons heavier are left out."], "structure": {"cell": {"a": 5.535, "b": 16.128, "c": 5.474, "beta": 110.68}, "sites": [["Y", "4e", 0, 0.165, 0.25], ["Ga", "4e", 0, 0.7389, 0.25], ["Ga", "8f", 0.1711, 0.3574, 0.1446], ["Al", "8f", 0.2407, 0.5005, 0.4513]], "relaxed_in": "r²SCAN", "starting_structure": "a calculated one from the Alexandria database"}, "values": {"plasma_frequency_eV": 4.69, "rms_fermi_velocity_1e5_m_per_s": 8.11, "resistivity_times_mean_free_path_1e-16_ohm_m2": 19.4, "lowest_plasma_frequency_eV": 4.11, "highest_plasma_frequency_eV": 5.11, "resistivity_times_mean_free_path_along_best_axis_1e-16_ohm_m2": 16.4, "resistivity_times_mean_free_path_along_worst_axis_1e-16_ohm_m2": 25.6}, "ground_state": {"method": "r²SCAN", "program": "dft", "energy_above_hull_meV_per_atom": 95, "magnetic_order": "none"}, "notes_on_the_results": {"notes": ["The plasma frequency is 5.11 eV normal to the bc plane, 4.79 along c and 4.11 along b, with a root mean square of 4.69. On their own k-mesh, these sums have 0.24 states per eV and atom at the Fermi level.", "The resistivity times λ is 16.4 × 10⁻¹⁶ Ω m² at 5° from a, 18.3 at 5° from the normal to the ab plane and 25.6 along b, with a harmonic mean of 19.4."]}, "run_times": {"this_property": ["r²SCAN single point with band energies, 7 runs (12 atoms, 224 k-points): from 14 s (bands at 273 k-points) to 64 s (bands at 1,893 k-points) on 16 vCPUs, summing to 3.6 min.", "BoltzTraP2, band interpolation and Boltzmann transport, 4 runs (12 atoms, 7 bands): from 6 s (114 irreducible k-points) to 23 s (1,893 irreducible k-points) on 4 vCPUs (AMD EPYC), summing to 46 s.", "Together these used 61 vCPU-minutes."]}}